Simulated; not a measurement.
{"formula": "Cr2Ni9Zn", "space_group": "P4/mmm", "property": "optical response and colour of a metal", "method": {"name": "r²SCAN", "program": "dft", "known_error": "In our tests on 21 metals, its reflectance near 633 nm missed the measured one by 4 percentage points in the median, but by 19 to 28 in copper, TiN and AuAl₂, and in an earlier test by 38 in VN."}, "notes": ["The spectrum is that of independent particles, without local fields or spin–orbit coupling. The free electrons' damping isn't calculated, but taken as 0.1 eV. The transitions between bands are smeared by 0.1 eV, and their lifetimes, which would smooth peaks and dips, are left out.", "A reflectance is a flat surface's at normal incidence, and the colour is that of its mirror reflection in daylight. They and ε are means over polarisations. The film is free-standing and has that mean ε, and the sunlight is AM1.5G. The sphere is far smaller than the wavelength, and a value for a range is a mean over photon energy.", "These are the figures of the magnetic order that is given, and can change much with that order. The plasma energy and colour can be far off if the moments are false.", "The lowest plasmon is taken as the first energy at which ε₁ rises through zero with an ε₂ under 2, or under 5 if that zero is sharp. The strongest peak of energy loss can lie far higher. Over 8 eV ε₁ often grazes zero, so the plasmon can be many eV wide, and another zero could have counted. Its energy hasn't been tested against measurement.", "The remaining notes are on the crystal's structure and ground state.", "r²SCAN puts the magnetic metals Cr, Fe and Co too low in energy beside many of their compounds, so one that has been made can seem unstable, most of all where that element is among its competing phases.", "r²SCAN can give a metal moments that are too large, or that the real one lacks, and can choose the wrong order."], "caution": "The crystal's structure or ground state is in some doubt; see the notes after the results.", "structure": {"cell": {"a": 3.521, "c": 10.616}, "sites": [["Cr", "2g", 0, 0, 0.3319], ["Ni", "1c", 0.5, 0.5, 0], ["Ni", "2e", 0, 0.5, 0.5], ["Ni", "2h", 0.5, 0.5, 0.3329], ["Ni", "4i", 0, 0.5, 0.1674], ["Zn", "1a", 0, 0, 0]], "relaxed_in": "r²SCAN", "starting_structure": "a calculated one from the Alexandria database"}, "values": {"unscreened_plasma_energy_of_free_electrons_eV": 3.18, "least_unscreened_plasma_energy_over_polarisations_eV": 2.74, "polarisation_of_plasmon_and_onset": "across c", "lowest_plasmon_eV": 11.6, "interband_onset_eV": null, "reflectance_percent": {"450 nm": 64, "550 nm": 70, "633 nm": 72, "650 nm": 72}, "permittivity_at_633_nm": {"ε1": -18, "ε2": 36}, "interband_ε2": {"0.5 eV": 86, "0.75 eV": 63, "1 eV": 55, "1.25 eV": 49, "1.5 eV": 49, "2 eV": 33, "3 eV": 16, "5 eV": 5.8}, "plasmonic_quality_−ε1/ε2_at_633_nm": 0.49, "colour_CIELAB": {"L*": 87, "a*": -1, "b*": 4, "C*": 4}, "sunlight_absorbed_by_an_opaque_piece_percent": 31, "daylight_through_a_10_nm_film_percent": 14, "width_of_hyperbolic_range_eV": 0.0, "absorption_of_a_small_sphere_in_water_um2_per_um3": {"400 to 700 nm": 11, "700 to 1350 nm": 2.9}, "mean_interband_ε2_from_800_to_2500_nm": 58}, "ground_state": {"method": "r²SCAN", "program": "dft", "energy_above_hull_meV_per_atom": 16, "magnetic_order": "ferrimagnetic", "kind_of_order_is_decided_in_this_method": false}, "notes_on_the_results": {"notes": ["The free electrons' plasma energy is 3.18 eV (3.4 across c and 2.7 along c). The plasmon is given for light polarised across c, where the crystal conducts best. That polarisation's ε₁ first rises through zero at 0.85 eV, but with an ε₂ of 58 that is too damped to count as a plasmon. The lowest zero that is sharp, or has little loss, is the plasmon at 11.60 eV.", "Up to 8 eV, the mean ε₂ of the transitions between bands has a local peak of 7.0 at 5.8 eV. For light polarised across c, the ε₂ of the transitions between bands is already over 1 at 0.3 eV, the lowest energy that is looked at, so no onset is given. A clear window, in which it stays under 1 just above the plasmon, is looked for only where the plasmon lies under 5 eV.", "At 633 nm, depending on the polarisation, it reflects 70% across c and 76% along c, a contrast of 6 points.", "The absorption of a small sphere of it in water has no strong, clear peak between 0.5 and 5 eV, but rises to 89 μm² per μm³ by 5 eV. The sphere's plasmon needs ε₁ near −3.5 and a small ε₂.", "From 0.40 eV to 0.84 eV, ε₁ is negative for one polarisation and positive for another, and that is the widest of several such stretches. But to count as hyperbolic it has to be larger in size than ε₂ in both, and no such range is 0.05 eV wide. Within that stretch it comes nearest at 0.50 eV, where ε is −41 + 90i across c and 8.6 + 102i along c.", "The remaining notes are on the crystal's structure and ground state.", "The magnetic order is undecided, since the lowest states are too close to rank with confidence."]}, "run_times": {"this_property": ["r²SCAN single point with independent-particle optics (12 atoms, 800 k-points, 400-point k-mesh for the optics, 204 bands, k·p interpolation between the k-points, spin-polarised): 72 s on 16 vCPUs (AMD EPYC)."]}}